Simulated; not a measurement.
{"formula": "BaLa2MgRu", "space_group": "P4/mmm", "property": "plasma frequency and Fermi velocity", "method": {"name": "r²SCAN", "program": "The DFT code and BoltzTraP2 26.3.1", "known_error": "In our tests on 28 metals, its plasma frequencies missed the measured ones by 13% in the median and were mostly too high, most of all in the magnets Fe and FeSn, at 1.7 and 2.6 times the measured."}, "notes": ["BoltzTraP2 interpolated the bands from 765 irreducible k-points. The sums over the Fermi surface are at 300 K, without spin–orbit coupling. The plasma frequency is Drude's, unscreened. All electrons are taken to have one mean free path λ, which isn't calculated. Correlations that make electrons heavier are left out."], "structure": {"cell": {"a": 5.46, "c": 5.666}, "sites": [["Ba", "1a", 0, 0, 0], ["La", "2e", 0, 0.5, 0.5], ["Mg", "1c", 0.5, 0.5, 0], ["Ru", "1d", 0.5, 0.5, 0.5]], "relaxed_in": "r²SCAN", "starting_structure": "a calculated one from the Alexandria database"}, "values": {"plasma_frequency_eV": 3.12, "rms_fermi_velocity_1e5_m_per_s": 4.18, "resistivity_times_mean_free_path_1e-16_ohm_m2": 22.2, "lowest_plasma_frequency_eV": 2.76, "highest_plasma_frequency_eV": 3.74, "resistivity_times_mean_free_path_along_best_axis_1e-16_ohm_m2": 15.7, "resistivity_times_mean_free_path_along_worst_axis_1e-16_ohm_m2": 28.0}, "ground_state": {"method": "r²SCAN", "program": "dft", "energy_above_hull_meV_per_atom": 65, "magnetic_order": "none"}, "notes_on_the_results": {"notes": ["The plasma frequency is 2.76 eV in the ab plane and 3.74 along c, with a root mean square of 3.12. On their own k-mesh, these sums have 0.72 states per eV and atom at the Fermi level.", "The resistivity times λ is 28.0 × 10⁻¹⁶ Ω m² in the ab plane and 15.7 along c, with a harmonic mean of 22.2."]}, "run_times": {"this_property": ["r²SCAN single point with band energies, 2 runs (5 atoms, 250 k-points): 14 s (bands at 58 k-points) and 22 s (bands at 128 k-points) on 4 vCPUs (AMD EPYC).", "r²SCAN single point with band energies, 5 runs (5 atoms, 250 k-points): from 9 s to 15 s (both of those: bands at 320 k-points) on 16 vCPUs, summing to 56 s.", "BoltzTraP2, band interpolation and Boltzmann transport, 4 runs (5 atoms, 6 bands): from 2 s (58 irreducible k-points) to 6 s (765 irreducible k-points) on 4 vCPUs (Intel Xeon), summing to 15 s.", "Together these used 18 vCPU-minutes."]}}